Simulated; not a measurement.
{"formula": "C22H32N2O11", "space_group": "P1", "property": "effective masses", "method": {"name": "r²SCAN+rVV10 without spin–orbit coupling or phonons, as the bare bands' conductivity masses, averaged over each edge's carriers at 300 K", "program": "The DFT code and BoltzTraP2 26.3.1"}, "notes": ["A carrier's mass is the harmonic mean over directions.", "The distance to the next band is the least at one k-point, among the states within 0.1 eV of the edge.", "A density-of-states mass gives the effective density of states at 300 K, and can lie under the conductivity mass where a band isn't parabolic.", "Coordinates of k are in the reciprocal axes of the conventional cell.", "The remaining notes are on the crystal's structure and ground state.", "In a crystal of molecules, the gap in r²SCAN+rVV10 was typically 35 to 45% narrower than by G₀W₀ in our tests."], "values": {"electron_mass_mₑ": 6.9, "electron_masses_by_direction_mₑ": {"at 15° from [1−10]": 4.8, "at 23° from [110]": 7.0, "at 18° from the normal to the ab plane": 12}, "electron_density_of_states_mass_mₑ": 4.7, "effective_density_of_conduction_states_at_300_K_per_cm3": 2.6e+20, "conduction_bottom_at": "zone-boundary point k = (0, 0, 0.5)", "distance_to_the_next_conduction_band_eV": 0.08, "hole_mass_mₑ": 20, "hole_masses_by_direction_mₑ": {"at 3° from a": 11, "at 6° from c": 32, "at 3° from the normal to the ac plane": 47}, "hole_density_of_states_mass_mₑ": 12, "effective_density_of_valence_states_at_300_K_per_cm3": 1e+21, "valence_top_at": "zone-boundary point k = (0.5, 0, 0.5)", "distance_to_the_next_valence_band_eV": 0.01}, "structure": {"cell": {"a": 6, "b": 7.956, "c": 12.275, "alpha": 82.41, "beta": 84.38, "gamma": 89.57}, "sites": [["C", "1a", 0, 0, 0], ["C", "1a", 0.0037, 0.5692, 0.4971], ["C", "1a", 0.0084, 0.1454, 0.8141], ["C", "1a", 0.0089, 0.6631, 0.6849], ["C", "1a", 0.1095, 0.9548, 0.1061], ["C", "1a", 0.1093, 0.1054, 0.9116], ["C", "1a", 0.1114, 0.5761, 0.6024], ["C", "1a", 0.1133, 0.6746, 0.7799], ["C", "1a", 0.1466, 0.7647, 0.1236], ["C", "1a", 0.3195, 0.5001, 0.6157], ["C", "1a", 0.3194, 0.5977, 0.7932], ["C", "1a", 0.3521, 0.0185, 0.5732], ["C", "1a", 0.4229, 0.5103, 0.7112], ["C", "1a", 0.4386, 0.0552, 0.4517], ["C", "1a", 0.4739, 0.3288, 0.1397], ["C", "1a", 0.6601, 0.9645, 0.4279], ["C", "1a", 0.6942, 0.4278, 0.1168], ["C", "1a", 0.6885, 0.9732, 0.8927], ["C", "1a", 0.7855, 0.4353, -0.0037], ["C", "1a", 0.7883, 0.935, 0.9905], ["C", "1a", 0.7989, 0.0785, 0.8045], ["C", "1a", 0.9773, 0.3869, 0.4742], ["H", "1a", 0.0351, 0.7453, 0.8429], ["H", "1a", 0.0725, 0.6555, 0.3397], ["H", "1a", 0.0913, 0.2313, 0.7466], ["H", "1a", 0.1135, 0.0426, 0.4055], ["H", "1a", 0.185, 0.0707, 0.5879], ["H", "1a", 0.2709, 0.1599, 0.9201], ["H", "1a", 0.2718, 0.0191, 0.0986], ["H", "1a", 0.2611, 0.8718, 0.3888], ["H", "1a", 0.3099, 0.573, 0.072], ["H", "1a", 0.3151, 0.0532, 0.3005], ["H", "1a", 0.3435, 0.8823, 0.6006], ["H", "1a", 0.4029, 0.4346, 0.5511], ["H", "1a", 0.3988, 0.6071, 0.8677], ["H", "1a", 0.4143, 0.4988, 0.36], ["H", "1a", 0.4659, 0.1913, 0.4278], ["H", "1a", 0.463, 0.0759, 0.6231], ["H", "1a", 0.5841, 0.4503, 0.7209], ["H", "1a", 0.5251, 0.9206, 0.8858], ["H", "1a", 0.604, 0.6274, 0.3539], ["H", "1a", 0.6675, 0.555, 0.1391], ["H", "1a", 0.6836, 0.5207, 0.9451], ["H", "1a", 0.7003, 0.855, 0.0597], ["H", "1a", 0.7217, 0.1101, 0.7284], ["H", "1a", 0.7839, 0.3107, 0.9688], ["H", "1a", 0.8046, 0.3727, 0.2693], ["H", "1a", 0.8199, 0.1772, 0.5195], ["H", "1a", 0.8523, 0.2138, 0.1927], ["H", "1a", 0.8364, 0.6255, 0.5043], ["H", "1a", 0.8499, 0.7256, 0.6732], ["H", "1a", 0.8872, 0.9107, 0.2379], ["H", "1a", 0.9571, 0.4833, 0.9835], ["H", "1a", 1.0159, 0.3849, 0.1688], ["O", "1a", 0.0319, 0.6736, 0.1965], ["O", "1a", 0.0839, 0.334, 0.3958], ["O", "1a", 0.142, 0.6584, 0.4082], ["O", "1a", 0.2997, 0.7101, 0.0547], ["O", "1a", 0.3051, 0.4005, 0.0978], ["O", "1a", 0.4744, 0.1851, 0.1924], ["O", "1a", 0.5762, 0.5085, 0.3482], ["O", "1a", 0.6685, 0.8514, 0.3662], ["O", "1a", 0.8222, 0.0121, 0.4757], ["O", "1a", 0.8336, 0.296, 0.5452], ["O", "1a", 0.9814, 0.0043, 0.1996], ["N", "1a", 0.2721, 0.0021, 0.3816], ["N", "1a", 0.8532, 0.3441, 0.1915]], "relaxed_in": "r²SCAN+rVV10", "starting_structure": "a measured one from the Crystallography Open Database"}, "ground_state": {"method": "r²SCAN+rVV10", "program": "dft", "energy_above_hull_meV_per_atom": 135, "magnetic_order": "none"}, "notes_on_the_results": {"notes": ["The remaining notes are on the crystal's structure and ground state.", "Its volume ends 6% smaller than in the measured structure from which it began. The calculation leaves out thermal and zero-point expansion."], "on_the_method": {"known_error": "We have no test on crystals of molecules or on bands as narrow as its electrons' and holes', whose masses depend strongly on the functional, and whose real carriers often hop as small polarons."}}, "run_times": {"this_property": ["r²SCAN+rVV10 single point with band energies, 5 runs (67 atoms, 20 k-points): from 14 s (bands at 1 k-point) to 2.6 min (bands at 320 k-points) on 16 vCPUs (AMD EPYC), summing to 6.5 min.", "BoltzTraP2, band interpolation and Boltzmann transport (67 atoms, 12 bands, 300 irreducible k-points): 4 s on 4 vCPUs (AMD EPYC).", "Together these used 1.7 vCPU-hours."]}}